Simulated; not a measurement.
{"formula": "Na2CdGe2Se6", "space_group": "Cc", "property": "relaxed structure and ground state", "method": {"name": "LAK", "program": "VASP 6.6.1", "in_general": "The crystal is relaxed with density functional theory in VASP, a plane-wave PAW code, using LAK, a meta-GGA functional, with spin. DFT starts from a learned potential's guess (PET-MAD or PET-OMat) where that lies near the starting structure, and from the starting structure too where the guess goes far. A few collinear magnetic orders are tried wherever a moment survives, and the relaxation keeps the starting symmetry unless such an order lowers it. All this is at 0 K, for perfectly ordered crystals, without zero-point energy, spin–orbit coupling, a Hubbard U or long-range dispersion forces. VASP gives the energies, forces and stresses, and our own optimiser moves the atoms and the cell, with the stress corrected for the finite cutoff."}, "values": {"volume_Å3_per_atom": 28.73, "density_g_per_cm3": 4.09, "formation_energy_eV_per_atom": -0.72, "band_gap_eV": 2.04, "least_direct_gap_eV": 2.04, "magnetic_order": "none"}, "structure": {"cell": {"a": 7.678, "b": 13.417, "c": 12.384, "beta": 97.78}, "sites": [["Na", "4a", 0, 0.0095, 0], ["Na", "4a", 0.1049, 0.2979, 0.6361], ["Cd", "4a", 0.1617, 0.2524, 0.2908], ["Ge", "4a", 0.0393, 0.3602, 0.0094], ["Ge", "4a", 0.3504, 0.0213, 0.7607], ["Se", "4a", 0.0827, 0.0579, 0.2749], ["Se", "4a", 0.1157, 0.432, 0.8426], ["Se", "4a", 0.3048, 0.343, 0.1273], ["Se", "4a", 0.335, 0.1866, 0.8143], ["Se", "4a", 0.3632, 0.2848, 0.4836], ["Se", "4a", 0.3861, 0.0049, 0.0708]], "relaxed_in": "LAK", "starting_structure": "a measured one from the Crystallography Open Database", "before_relaxation": {"space_group": "Cc", "cell": {"a": 7.589, "b": 13.182, "c": 12.069, "beta": 98.83}, "sites": [["Na", "4a", 0, 0.0066, 0], ["Na", "4a", 0.1046, 0.2986, 0.6273], ["Cd", "4a", 0.1699, 0.2499, 0.2908], ["Ge", "4a", 0.0473, 0.3611, 0.0121], ["Ge", "4a", 0.3636, 0.0231, 0.764], ["Se", "4a", 0.0953, 0.0565, 0.2735], ["Se", "4a", 0.1267, 0.4323, 0.845], ["Se", "4a", 0.3107, 0.345, 0.1345], ["Se", "4a", 0.35, 0.1882, 0.82], ["Se", "4a", 0.3757, 0.2842, 0.4832], ["Se", "4a", 0.3901, 0.0022, 0.0713]]}}, "measured": ["Measured at an unlisted temperature: a = 7.589 Å, b = 13.182 Å, c = 12.069 Å and β = 98.83° (Li et al., Dalton Transactions, 2017; COD 7041836). The relaxed volume is 6.0% larger. In the measured cell, the relaxed fractional coordinates put every atom within 0.13 Å of its measured place."], "notes_on_the_results": {"notes": ["Relaxed Na₂CdGe₂Se₆: space group Cc, 22 atoms in the primitive cell, 28.73 Å³ per atom, 4.09 g/cm³", "Neighbours: Na1 has 6 Se at 2.95 to 3.47 Å. Na2 has 5 Se at 2.92 to 3.18 Å. Cd has 4 Se at 2.68 to 2.72 Å [CdSe₄ tetrahedron, angles 96 to 119°]. Ge1 and Ge2 have 4 Se at 2.32 to 2.46 Å [GeSe₄ tetrahedron, angles 98 to 116°]. Se1 and Se3 have 1 Ge at 2.34 to 2.35 Å, 1 Cd at 2.68 to 2.72 Å and 2 Na at 2.97 to 3.44 Å. Se2 and Se6 have 2 Ge at 2.42 to 2.46 Å (105 to 108° apart) and 2 Na at 2.98 to 3.47 Å. Se4 has 1 Ge at 2.32 Å, 1 Cd at 2.69 Å (Ge–Se–Cd 100°) and 1 Na at 3.03 Å. Se5 has 1 Ge at 2.37 Å, 1 Cd at 2.70 Å and 2 Na at 2.92 and 2.95 Å. The shortest Cd–Ge distance is 3.77 Å, Ge–Ge 3.88 Å and Na–Ge 3.93 Å.", "Formation energy: −0.720 eV per atom, from bcc Na (space group Im-3m), hcp Cd (space group P6_3/mmc), Ge (space group Fd-3m) and trigonal Se (space group P3_121).", "Magnetism: no moments survive from a start with parallel spins.", "Band gap (LAK): 2.04 eV, direct, at Γ."]}, "run_times": {"this_calculation": ["The learned potential PET-MAD, first guess at the structure, which DFT may not use (22 atoms): 14 s on 4 vCPUs (AMD EPYC).", "VASP, LAK single point, 2 runs (22 atoms): 4.4 min (12 k-points, spin-polarised, light settings) and 6.2 min (40 k-points) on 16 vCPUs (AMD EPYC).", "The learned potential PET-OMat, finite-difference Hessian to precondition DFT's relaxation (22 atoms): 12 s on 4 vCPUs (AMD EPYC).", "VASP, LAK relaxation (22 atoms, 12 k-points, 4 steps): 12 min on 16 vCPUs (AMD EPYC).", "VASP, LAK single point with band energies (22 atoms, 18 k-points, bands at 50 k-points): 19 min on 16 vCPUs (AMD EPYC).", "Together these used 11 vCPU-hours."]}}